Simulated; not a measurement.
{"formula": "Ti8Ir7Al15", "space_group": "Imm2", "property": "Mössbauer parameters", "of": {"nucleus": "193Ir"}, "method": {"name": "r²SCAN", "program": "dft", "known_error": "These runs use's own PAW data, which differ from the ground state's."}, "notes": ["Spin–orbit coupling is left out, which can move the gradients at and beside Ir. In our tests it moved some heavy elements' by next to nothing, and Bi's in Bi₂Se₃ by over half.", "Where the asymmetry is near 1, the signs and Vzz's axis say little."], "structure": {"cell": {"a": 8.598, "b": 8.622, "c": 12.168}, "sites": [["Ti", "2a", 0, 0, 0], ["Ti", "2a", 0, 0, 0.424], ["Ti", "4c", 0.2439, 0, 0.5962], ["Ti", "8e", 0.2132, 0.2114, 0.2212], ["Ir", "2a", 0, 0, 0.7162], ["Ir", "2b", 0, 0.5, 0.2142], ["Ir", "2b", 0, 0.5, 0.7165], ["Ir", "8e", 0.2501, 0.2518, 0.967], ["Al", "2a", 0, 0, 0.2128], ["Al", "4c", 0.2436, 0, 0.8387], ["Al", "4c", 0.307, 0, 0.0626], ["Al", "4c", 0.3117, 0, 0.3716], ["Al", "4d", 0, 0.2421, 0.8387], ["Al", "4d", 0, 0.2439, 0.5953], ["Al", "4d", 0, 0.3029, 0.0639], ["Al", "4d", 0, 0.312, 0.372]], "relaxed_in": "r²SCAN", "starting_structure": "a guess, made by putting other elements into another crystal's structure, and relaxing or resizing it with learned potentials"}, "values": {"sites": {"Ir1": {"isomer_shift_mm_per_s": 1.28, "quadrupole_splitting_mm_per_s": 0.74, "Vzz_1e21_V_per_m2": 4.79, "asymmetry": 0.12, "Vzz_axis": "along a"}, "Ir2": {"isomer_shift_mm_per_s": 1.08, "quadrupole_splitting_mm_per_s": 0.59, "Vzz_1e21_V_per_m2": 3.74, "asymmetry": 0.32, "Vzz_axis": "along a"}, "Ir3": {"isomer_shift_mm_per_s": 0.57, "quadrupole_splitting_mm_per_s": -1.16, "Vzz_1e21_V_per_m2": -6.68, "asymmetry": 0.91, "Vzz_axis": "along a"}, "Ir4": {"isomer_shift_mm_per_s": 0.82, "quadrupole_splitting_mm_per_s": 0.86, "Vzz_1e21_V_per_m2": 4.94, "asymmetry": 0.9, "Vzz_axis": "at 51° to its shortest bond (to Al)"}}, "mean_isomer_shift_mm_per_s": 0.89}, "ground_state": {"method": "r²SCAN", "program": "dft", "energy_above_hull_meV_per_atom": 0, "magnetic_order": "none"}, "notes_on_the_results": {"notes": ["The parameters are for atoms at rest. Velocities are for the γ ray of 73 keV. The splitting has the sign of eQVzz, for the ground level's tabulated quadrupole moment Q of +751 mb (Stone, IAEA, INDC(NDS)-0833, 2021). A site's number counts its element's sites in the structure's order.", "By Löwdin's projections in the DFT code, Ir1's d orbitals hold 8.12 electrons, and dxy + dx²−y² − (dxz + dyz)/2 − dz² is +0.06, with z along the axis of Vzz; Ir3's d orbitals hold 8.18 electrons, and dxy + dx²−y² − (dxz + dyz)/2 − dz² is +0.01, with z along the axis of Vzz; Ir4's d orbitals hold 8.13 electrons, and dxy + dx²−y² − (dxz + dyz)/2 − dz² is −0.03, with z along the axis of Vzz. These counts move charge from anions to cations, so they compare only between sites with like neighbours, and to about 0.03 electron. A positive imbalance makes Vzz more positive, but uneven p orbitals, which aren't counted, often outweigh it.", "The isomer shift is against Ir metal, from the density at the nucleus by a straight line that is fitted to the measured shifts of 7 sites. So few sites make the known error itself unsure, and five of them are complex ions, which we calculated in salts of our own choice."]}, "run_times": {"this_property": ["r²SCAN single point with electric field gradients (30 atoms, 6×6×6 k-mesh): 7.3 min on 4 vCPUs (Intel Xeon).", "r²SCAN single point with electric field gradients on a coarser k-mesh as a check (30 atoms, 5×5×5 k-mesh): 55 s on 4 vCPUs (Intel Xeon).", "r²SCAN single point (30 atoms, 192 k-points): 70 s on 16 vCPUs (Intel Xeon).", "Together these used 52 vCPU-minutes."]}}